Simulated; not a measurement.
{"formula": "AgRhO2", "space_group": "R-3m", "property": "point defect", "of": {"defect": "N on O's site"}, "method": {"name": "HSE06 supercell at one k-point, with the atoms held where r²SCAN left them after a search in PBEsol, and corrected for its size", "program": "VASP 6.6.1, with our DFT code for the band gap and the permittivities, and pydefect 0.10.1 for the correction", "known_error": "Only two deep acceptors' levels were checked, which were 0.06 and 0.13 eV deeper than measured."}, "notes": ["Charges from +1 to −1 were calculated, in a supercell of 72 atoms whose images lie 9.9 Å apart. There, at one mean-value k-point, away from Γ, VASP relaxed eight defect structures with PBEsol, and then, with r²SCAN, the best at each charge that the defect held. A relaxation stops, often at its first step in the second functional, once it is predicted to gain under 4 meV more in the first or 8 meV in the second, and that gain is counted. One that runs out of steps may have up to 50 meV left. The size correction (after Kumagai and Oba) uses a static permittivity of 11.8 to 12.4 by axis.", "This method has missed carriers that trap themselves on low-spin Co in its oxides, so it may miss one on Rh here, and a level near a band edge may in truth be deeper.", "Only the nearest neighbours are listed, so longer bonds may be left out.", "The remaining notes are on the crystal's structure and ground state.", "r²SCAN puts Cu's and Ag's filled d levels too high, so such a compound's gap is typically 0.8 to 1.5 eV too narrow, and can close."], "caution": "Some of these results are doubtful; see the notes after them.", "values": {"host_band_gap_eV": 2.11, "stable_charges": [0, -1], "further_charges_may_be_stable": true, "transition_levels": [{"charges": "0/-1", "above_valence_band_eV": null, "below_conduction_band_eV": null}]}, "structure": {"cell": {"a": 3.075, "c": 18.684}, "sites": [["Ag", "3a", 0, 0, 0], ["Rh", "3b", 0, 0, 0.5], ["O", "6c", 0, 0, 0.1126]], "relaxed_in": "r²SCAN", "starting_structure": "a calculated one from the Materials Project"}, "ground_state": {"method": "r²SCAN", "program": "our DFT code", "energy_above_hull_meV_per_atom": 0, "magnetic_order": "none"}, "notes_on_the_results": {"notes": ["VASP then ran HSE06 on three of the defect's structures and on the perfect cell, with the atoms held. Those are the states that were stable in r²SCAN or might become so, and the hybrid hasn't tested any other charge. The valence-band top is the perfect cell's highest level, moved by r²SCAN's step from its k-point to the true top, and the gap of 2.1 eV is HSE06's by our DFT code.", "A carrier that is widely spread in r²SCAN isn't shown to be localised in the hybrid. In so small a cell its exchange with itself and the size correction then make its level too deep, so that isn't settled. In our tests such acceptors came out 0.15 to 0.35 eV deeper than measured.", "A charge of +1 isn't counted, since its last carriers may belong to the host, and stay near the defect only in so small a cell. But it may be a real state of the defect.", "As the Fermi level rises through the gap, the defect's charge seems to go from +1 to 0, then −1. (+1/0) isn't settled, and came out 0.18 eV above the valence-band top and 1.92 eV below the conduction-band bottom. (0/−1) isn't settled, and came out 0.89 eV above the valence-band top and 1.22 eV below the conduction-band bottom.", "Counting from the valence-band top, the study from r²SCAN's energies, in the same gap, has (0/−1) at 0.39 eV. Not all of that study's levels are settled.", "At a charge of −1, it has 3 Rh at 1.99 Å and 1 Ag at 2.06 Å, where O had 3 Rh at 2.04 Å and 1 Ag at 2.10 Å. At a charge of 0, with one unpaired electron and 78% of the atoms' spin on one N, three Rh and one Ag, it has 3 Rh at 1.96 Å and 1 Ag at 2.10 Å, where O had 3 Rh at 2.04 Å and 1 Ag at 2.10 Å. At a charge of +1, it has 3 Rh at 1.95 Å and 1 Ag at 2.12 Å, where O had 3 Rh at 2.04 Å and 1 Ag at 2.10 Å.", "At a charge of +1, HSE06 leaves a force of 1.4 eV/Å, net of any in the perfect cell, on an atom, so that state might gain up to some tenths of an eV by relaxing."]}, "run_times": {"this_property": ["Our DFT code, r²SCAN single point (4 atoms, 256 k-points): 4 s on 4 vCPUs (AMD EPYC).", "Our DFT code, HSE06 single point with band energies (4 atoms, 432 k-points, bands at 4 k-points): 52 s on 16 vCPUs (AMD EPYC).", "Our DFT code, r²SCAN single point with band energies (4 atoms, 432 k-points, bands at 4 k-points): 4 s on 4 vCPUs (AMD EPYC).", "Our DFT code, r²SCAN DFPT Γ-point phonons, permittivity and Born charges with their ground state (4 atoms, 400 k-points, further k-points of its own for the field's response): 33 s on 4 vCPUs (Intel Xeon).", "pydefect, finite-size charge corrections, 10 runs: 2 to 3 s each on 4 vCPUs, summing to 24 s.", "Its runs, timed or not, include those on the perfect crystal, and the semilocal search for the defect's structures."]}}